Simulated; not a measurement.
{"formula": "Cr2O3", "space_group": "R-3c", "property": "the elastic constants, and the bulk, shear and Young's moduli", "method": {"name": "small strains, starting from the crystal as relaxed in r²SCAN+rVV10", "program": "our DFT code", "run_in": "r²SCAN+rVV10", "as_run": ["Our DFT code strained the relaxed crystal, in r²SCAN+rVV10."], "in_general": "The cell is strained slightly along each independent direction, its atoms are relaxed, and the elastic constants are read from the stresses, in the ground state's own method and magnetic order. The moduli are Hill's means for a dense polycrystal at 0 K. They say how a perfect crystal gives at first, and nothing of when it yields or breaks. Our DFT code, VASP or ABINIT gives the forces and stresses, and our own scripts fit the constants to them. Outside our DFT code they also relax the atoms, and they correct VASP's stress for its cutoff."}, "notes": ["Our DFT code strained the relaxed crystal, in r²SCAN+rVV10."], "structure": {"cell": {"a": 4.931, "c": 13.609}, "sites": [["Cr", "12c", 0, 0, 0.1531], ["O", "18e", 0.3079, 0, 0.25]], "relaxed_in": "r²SCAN+rVV10", "starting_structure": "a measured one from the Crystallography Open Database"}, "values": {"bulk_modulus_in_GPa": 240, "shear_modulus_in_GPa": 118, "Young's_modulus_in_GPa": 304}, "notes_on_the_results": {"notes": ["Elastic constants in GPa (atoms relaxed under strains of about 1%, x along a and y in the plane of a and b): C₁₁ = 370, C₁₂ = 157, C₁₃ = 186, C₃₃ = 362, C₄₄ = 158, C₁₄ = −24.6.", "A polycrystal, by Hill's mean: bulk modulus 240 GPa, shear modulus 118 GPa, Young's modulus 304 GPa, Poisson's ratio 0.29."]}, "run_times": {"this_calculation": ["Our DFT code, r²SCAN+rVV10 relaxation in a fixed cell for the elastic constants, 5 runs (10 atoms, 6×6×6 k-mesh, spin-polarised): from 17 s (3 steps) to 1.8 min (4 steps) on 16 vCPUs (Intel Xeon), summing to 4.4 min."]}}